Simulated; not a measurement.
{"formula": "Sc3NiIn", "space_group": "P6_3/mmc", "property": "Bader charges", "method": {"name": "r²SCAN, with Bader's analysis of the density", "program": "our DFT code", "known_error": "In our tests on over 100 crystals, our DFT code's and VASP's mean charges of an element differed by 0.01 e in the median, and by about 0.3 e at most, in perchlorates, where our DFT code's match a calculation with all the electrons."}, "notes": ["A Bader charge is not an oxidation state: in a salt it's usually smaller, and in an alloy it also counts how the atoms share the space.", "Our own script averages the atoms' charges, and gives any maximum of the density on a bond between two like atoms of a non-metal or metalloid to those atoms.", "Electrons between the atoms, as in an electride, count as an atom's unless the density has a maximum there."], "values": {"mean_charges_e": {"Sc": 1.34, "Ni": -1.76, "In": -2.26}, "mean_basin_volumes_Å3": {"Sc": 13.8, "Ni": 22.2, "In": 42.5}}, "structure": {"cell": {"a": 7.032, "c": 4.959}, "sites": [["Sc", "6h", 0.8192, 0.6384, 0.25], ["Ni", "2a", 0, 0, 0], ["In", "2c", "1/3", "2/3", 0.25]], "relaxed_in": "r²SCAN", "starting_structure": "a calculated one from the Alexandria database"}, "ground_state": {"method": "r²SCAN", "program": "our DFT code", "energy_above_hull_meV_per_atom": 89, "magnetic_order": "none"}, "run_times": {"this_property": ["Our DFT code, r²SCAN single point with Bader charges (10 atoms, 490 k-points): 56 s on 4 vCPUs (Intel Xeon)."]}}